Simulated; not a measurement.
{"formula": "BaCuSF", "space_group": "P4/nmm", "property": "relaxed structure and ground state", "method": {"name": "PBE", "program": "dft", "in_general": "The crystal is relaxed with density functional theory in a plane-wave PAW code, using PBE, a GGA functional, with spin. DFT starts from a learned potential's guess (PET-MAD or PET-OMat) where that lies near the starting structure, and from the starting structure too where the guess goes far. A few collinear magnetic orders are tried wherever a moment survives, and the relaxation keeps the starting symmetry unless such an order lowers it. All this is at 0 K, for perfectly ordered crystals, without zero-point energy, spin–orbit coupling, a Hubbard U or long-range dispersion forces."}, "structure": {"origin_choice": 2, "cell": {"a": 4.122, "c": 9.106}, "sites": [["Ba", "2c", 0.25, 0.25, 0.3207], ["Cu", "2a", 0.75, 0.25, 0], ["S", "2c", 0.25, 0.25, 0.8561], ["F", "2b", 0.75, 0.25, 0.5]], "relaxed_in": "PBE", "starting_structure": "a calculated one from the Materials Project", "before_relaxation": {"space_group": "P4/nmm", "origin_choice": 2, "cell": {"a": 4.13, "c": 9.106}, "sites": [["Ba", "2c", 0.25, 0.25, 0.3199], ["Cu", "2a", 0.75, 0.25, 0], ["S", "2c", 0.25, 0.25, 0.8565], ["F", "2b", 0.75, 0.25, 0.5]]}}, "values": {"volume_Å3_per_atom": 19.34, "density_g_per_cm3": 5.41, "formation_energy_eV_per_atom": -2.054, "band_gap_eV": 1.61, "least_direct_gap_eV": 1.61, "magnetic_order": "none"}, "notes_on_the_results": {"notes": ["Relaxed BaCuSF: space group P4/nmm, 8 atoms in the primitive cell, 19.34 Å³ per atom, 5.41 g/cm³", "Neighbours: Ba has 4 F at 2.63 Å and 4 S at 3.33 Å [BaF₄S₄ square antiprism]. Cu has 4 S at 2.44 Å and 4 Cu at 2.91 Å [CuS₄ tetrahedron, angles 107 to 115°]. S has 4 Cu at 2.44 Å and 4 Ba at 3.33 Å. F has 4 Ba at 2.63 Å. The shortest Ba–Cu distance is 3.57 Å.", "Formation energy: −2.054 eV per atom, from bcc Ba (space group Im-3m), fcc Cu (space group Fm-3m), orthorhombic S₈ (space group Fddd) and F₂ molecules.", "Magnetism: no moments survive from a start with parallel spins.", "Band gap (PBE): 1.61 eV, direct, at Γ."]}, "run_times": {"this_calculation": ["PBE single point, 2 runs (8 atoms): 4 s (64 k-points, spin-polarised) and 5 s (256 k-points) on 4 vCPUs (AMD EPYC).", "PBE relaxation (8 atoms, 64 k-points, 6 steps): 8 s on 4 vCPUs (AMD EPYC).", "PBE single point with band energies, 2 runs (8 atoms, 64 k-points): 4 s (bands at 3 k-points) and 7 s (bands at 63 k-points) on 4 vCPUs (AMD EPYC).", "Together these used 1.9 vCPU-minutes."]}}